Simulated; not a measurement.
{"formula": "TiV2Au", "space_group": "P4_2/mmc", "property": "optical response and colour of a metal", "method": {"name": "r²SCAN", "program": "dft", "known_error": "In our tests on 21 metals, its reflectance near 633 nm missed the measured one by 4 percentage points in the median, but by 19 to 28 in copper, TiN and AuAl₂, and in an earlier test by 38 in VN."}, "notes": ["The spectrum is that of independent particles, without local fields or spin–orbit coupling. The free electrons' damping isn't calculated, but taken as 0.1 eV. The transitions between bands are smeared by 0.1 eV, and their lifetimes, which would smooth peaks and dips, are left out.", "A reflectance is a flat surface's at normal incidence, and the colour is that of its mirror reflection in daylight. They and ε are means over polarisations. The film is free-standing and has that mean ε, and the sunlight is AM1.5G. The sphere is far smaller than the wavelength, and a value for a range is a mean over photon energy.", "The lowest plasmon is taken as the first energy at which ε₁ rises through zero with an ε₂ under 2, or under 5 if that zero is sharp. The strongest peak of energy loss can lie far higher. Over 8 eV ε₁ often grazes zero, so the plasmon can be many eV wide, and another zero could have counted. Its energy hasn't been tested against measurement.", "The remaining notes are on the crystal's structure and ground state.", "r²SCAN can give a metal moments that are too large, or that the real one lacks, and can choose the wrong order."], "caution": "Some of these results are doubtful; see the notes after them.", "structure": {"cell": {"a": 4.948, "c": 4.99}, "sites": [["Ti", "2e", 0, 0, 0.25], ["V", "4k", 0.249, 0.5, 0.5], ["Au", "2c", 0, 0.5, 0]], "relaxed_in": "r²SCAN", "starting_structure": "a calculated one from the Open Quantum Materials Database"}, "values": {"unscreened_plasma_energy_of_free_electrons_eV": 2.41, "polarisation_of_plasmon_and_onset": "along c", "lowest_plasmon_eV": 13.57, "interband_onset_eV": null, "reflectance_percent": {"450 nm": 55, "550 nm": 60, "633 nm": 60, "650 nm": 60}, "permittivity_at_633_nm": {"ε1": -1.2, "ε2": 28}, "interband_ε2": {"0.5 eV": 90, "0.75 eV": 64, "1 eV": 48, "1.25 eV": 40, "1.5 eV": 33, "2 eV": 27, "3 eV": 16, "5 eV": 7.0}, "plasmonic_quality_−ε1/ε2_at_633_nm": 0.04, "colour_CIELAB": {"L*": 82, "a*": -1, "b*": 4, "C*": 4}, "sunlight_absorbed_by_an_opaque_piece_percent": 39, "daylight_through_a_10_nm_film_percent": 18, "width_of_hyperbolic_range_eV": null, "absorption_of_a_small_sphere_in_water_um2_per_um3": {"400 to 700 nm": 13, "700 to 1350 nm": 3.8}, "mean_interband_ε2_from_800_to_2500_nm": 53}, "ground_state": {"method": "r²SCAN", "program": "dft", "energy_above_hull_meV_per_atom": 14, "magnetic_order": "antiferromagnetic"}, "notes_on_the_results": {"notes": ["The free electrons' plasma energy is 2.41 eV (2.2 across c and 2.8 along c). The plasmon is given for light polarised along c, where the crystal conducts best. That polarisation's ε₁ first rises through zero at 0.17 eV, but with an ε₂ of 278 that is too damped to count as a plasmon. The lowest zero that is sharp, or has little loss, is the plasmon at 13.57 eV.", "For light polarised along c, the ε₂ of the transitions between bands is already over 1 at 0.3 eV, the lowest energy that is looked at, so no onset is given. A clear window, in which it stays under 1 just above the plasmon, is looked for only where the plasmon lies under 5 eV.", "At 633 nm, by axis, ε is 2.3 + 30i across c and −8.4 + 24i along c. Depending on the polarisation, the reflectance runs from 58 to 64%, a contrast of 6 points.", "The absorption of a small sphere of it in water has no strong, clear peak between 0.5 and 5 eV, but rises to 76 μm² per μm³ by 5 eV. The sphere's plasmon needs ε₁ near −3.5 and a small ε₂.", "From 0.78 eV to 2.27 eV, ε₁ is negative for one polarisation and positive for another, and that is the widest of several such stretches. But to count as hyperbolic it has to be larger in size than ε₂ in both, and no such range is 0.05 eV wide. Within that stretch it comes nearest at 1.64 eV, where ε is 6.5 + 30i across c and −10 + 32i along c.", "r²SCAN puts the filled d bands of Au too high, so any transitions from them begin too low, in a true metal by some tenths of an eV. These are the figures of the magnetic order that is given, and can change much with that order. The plasma energy and colour can be far off if the moments are false. Its magnetic order, with its orbitals, has less symmetry than the structure, and so adds to any difference between polarisations. Domains, or warmth, would average that part out.", "The order of its spins splits polarisations that the structure makes alike, so its contrast between polarisations and any hyperbolic range may owe something to that order, and aren't given as values."]}, "run_times": {"this_property": ["r²SCAN single point with independent-particle optics (8 atoms, 700 k-points, 175-point k-mesh for the optics, 127 bands, k·p interpolation between the k-points, spin-polarised): 38 s on 16 vCPUs (AMD EPYC)."]}}